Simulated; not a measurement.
{"material": "amorphous Fe₇₆B₁₂Hf₁₂", "nominal_atomic_percent": {"B": 12.0, "Fe": 76.0, "Hf": 12.0}, "how_its_cells_were_made": "The learned potential PET-OMat-S 1.0 cooled 4 melts of about 100 atoms (starting temperature 3500 to 4100 K) at 97 to 110 K/ps, with its pressure corrected to DFT's, to 45% of their starting temperature, and then to 300 K in a few ps. VASP, in r²SCAN at one k-point, with collinear spin from a ferromagnetic start, then relaxed each glass's atoms and volume at 0 K. So fast a quench leaves more disorder than a real glass has, and the composition may really crystallise or unmix.", "cell": "Number 2 of 4. One cell's values scatter about the glass's.", "atoms_in_the_cell": {"B": 12, "Fe": 76, "Hf": 12}, "structure": {"method": "A learned potential's quench, relaxed in r²SCAN by VASP.", "cubic_cell_side_angstrom": 10.685, "positions_angstrom": {"B": [[8.59, 1.82, 7.67], [3.66, 10.34, 6.16], [1.29, 8.22, 8.06], [8.21, 2.57, 1.98], [3.37, 7.59, 4.47], [2.68, 1.51, 10.04], [4.35, 6.51, 9.82], [0.37, 1.32, 2.53], [3.4, 1.71, 4.37], [6.94, 5.4, 1.8], [9.72, 9.89, 0.12], [8.98, 5.93, 5.95]], "Fe": [[5.31, 2.66, 4.48], [9.93, 2.54, 0.83], [6.04, 5.38, 9.08], [3.17, 3.36, 5.56], [1.69, 2.41, 8.13], [5.58, 7.69, 4.23], [9.45, 4.01, 6.98], [0.65, 0.9, 10.04], [5.05, 10.53, 4.68], [6.05, 7.38, 1.86], [6.26, 3.33, 2.18], [4.33, 5.69, 5.27], [2.23, 0.29, 3.25], [1.47, 3.32, 10.41], [3.85, 6.53, 2.76], [0.08, 7.02, 9.2], [1.74, 8.6, 10.3], [2.35, 9.37, 5.02], [9.39, 2.05, 5.7], [5.38, 9.57, 0.77], [7.48, 3.57, 8.2], [9.68, 2.52, 3.41], [0.45, 9.23, 6.57], [4.36, 1.53, 6.46], [6.66, 8.14, 7.72], [8.84, 0.63, 9.51], [10.03, 4.75, 4.53], [1.93, 1.0, 5.88], [1.31, 2.48, 4.08], [4.61, 6.53, 7.66], [7.11, 9.21, 5.44], [5.85, 5.33, 3.48], [9.44, 8.82, 2.59], [10.16, 4.97, 0.19], [3.97, 2.43, 8.57], [10.57, 0.91, 7.5], [10.61, 9.53, 8.92], [5.09, 5.3, 0.79], [6.68, 9.5, 2.88], [1.97, 1.87, 1.45], [0.63, 10.28, 1.39], [8.96, 7.96, 6.7], [2.96, 10.33, 0.67], [4.12, 9.07, 2.88], [5.79, 3.23, 9.89], [2.4, 7.43, 6.42], [9.81, 2.99, 9.14], [4.42, 8.7, 9.15], [0.3, 6.24, 6.81], [5.48, 10.29, 7.31], [6.67, 9.9, 9.4], [3.81, 7.78, 0.68], [8.59, 8.48, 9.33], [3.92, 2.87, 0.43], [10.5, 7.6, 4.78], [8.75, 4.54, 2.38], [3.6, 4.62, 9.34], [4.58, 8.41, 6.17], [10.31, 7.88, 0.59], [6.73, 6.3, 6.25], [5.28, 3.96, 7.08], [6.3, 7.52, 10.13], [2.68, 5.01, 7.11], [0.68, 3.94, 2.22], [8.31, 10.34, 7.3], [10.4, 6.27, 2.45], [4.67, 0.56, 9.85], [6.89, 1.55, 6.21], [7.84, 9.17, 0.8], [9.21, 0.47, 1.8], [0.8, 4.79, 8.7], [0.84, 3.54, 6.2], [7.81, 4.06, 0.21], [2.49, 6.8, 8.8], [6.58, 1.44, 8.48], [8.26, 6.59, 0.76]], "Hf": [[6.95, 1.2, 0.53], [4.59, 1.04, 2.31], [2.05, 5.79, 0.64], [2.53, 10.41, 8.25], [8.57, 5.89, 8.57], [1.6, 8.26, 2.62], [8.09, 6.89, 3.81], [7.55, 4.01, 5.05], [10.36, 10.53, 4.43], [1.74, 5.6, 4.4], [7.42, 1.12, 3.77], [3.55, 3.83, 2.82]]}}, "density": {"method": "The volume that VASP's r²SCAN gave after the learned potential's quench.", "known_error": "Against 31 measured amorphous metals it was 3% high on average, and its root-mean-square error in a change was 9%.", "g_per_cm3": 8.87}}